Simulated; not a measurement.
{"formula": "SrSiP2", "space_group": "I-42d", "property": "Seebeck coefficient against doping and temperature", "of": {"carriers": "electrons"}, "method": {"name": "Boltzmann equation at a constant relaxation time, on HSE06's bands with spin–orbit coupling, as our own script fitted them to its levels and r²SCAN's", "program": "The DFT code and BoltzTraP2 26.3.1", "known_error": "In our only tests with gaps over 1 eV in r²SCAN, on three oxides and TiCoSb, whose gaps reach 2.2 eV, it fell short of all 14 measured coefficients, typically by a third."}, "notes": ["BoltzTraP2 interpolated the bands from 182 k-points that symmetry leaves distinct, and misses further points near the edges by about 1 meV.", "Each mass is that of one parabolic band with as many electrons and the same conductivity or Seebeck coefficient.", "The values without an axis are for grains of all orientations side by side.", "While one sign of carrier conducts, the coefficient depends on how the relaxation time changes with energy, and not on its length. The second set of values has scattering in proportion to the density of states, which in doped crystals missed measurements by more, nearly always falling short, and sometimes had the wrong sign.", "The highest power factor is sought among the dopings of 10¹⁷ to 10²¹ per cm³ that give the coefficient the carriers' own sign, and leave the Fermi level within 0.5 eV of the gap.", "Doping only moves the Fermi level in the static crystal's bands, which is crude at 10²¹ per cm³. Phonon drag and polarons are left out, and whether the crystal can be so doped or so heated isn't calculated.", "The remaining notes are on the crystal's structure and ground state.", "The gap in r²SCAN is typically 20 to 30% too narrow, by our tests."], "structure": {"cell": {"a": 6.85, "c": 7.84}, "sites": [["Sr", "4a", 0, 0, 0], ["Si", "4b", 0, 0, 0.5], ["P", "8d", 0.3424, 0.25, 0.125]], "relaxed_in": "r²SCAN", "starting_structure": "a calculated one from the Alexandria database"}, "values": {"net_doping_per_cm3": [1e+18, 1e+19, 1e+20, 1e+21], "seebeck_coefficient_microvolt_per_K": {"300 K": [-544, -358, -210, -82], "600 K": [-698, -500, -308, -134], "900 K": [-752, -554, -357, -168]}, "seebeck_coefficient_with_scattering_by_density_of_states_microvolt_per_K": {"300 K": [-378, -190, -62, -19], "600 K": [-543, -347, -168, -51], "900 K": [-636, -438, -246, -89]}, "seebeck_coefficient_by_axis_microvolt_per_K": {"a": {"300 K": [-542, -355, -209, -83], "600 K": [-698, -500, -309, -135], "900 K": [-753, -554, -358, -169]}, "c": {"300 K": [-550, -363, -212, -80], "600 K": [-698, -500, -308, -133], "900 K": [-752, -553, -356, -167]}}, "conductivity_over_relaxation_time_1e18_per_ohm_m_s": {"300 K": [0.049, 0.49, 4.8, 39], "600 K": [0.038, 0.38, 3.7, 31], "900 K": [0.029, 0.29, 2.8, 24]}, "conductivity_over_relaxation_time_by_axis_1e18_per_ohm_m_s": {"a": {"300 K": [0.051, 0.51, 4.9, 40], "600 K": [0.04, 0.4, 3.9, 32], "900 K": [0.03, 0.3, 2.9, 25]}, "c": {"300 K": [0.044, 0.44, 4.4, 36], "600 K": [0.036, 0.35, 3.5, 28], "900 K": [0.026, 0.26, 2.6, 22]}}, "fermi_level_above_the_conduction_band_bottom_eV": {"300 K": [-0.07, -0.01, 0.07, 0.18], "600 K": [-0.25, -0.13, 0.0, 0.15], "900 K": [-0.46, -0.28, -0.1, 0.1]}, "conductivity_mass_in_electron_masses": {"300 K": [0.58, 0.58, 0.59, 0.73], "600 K": [0.73, 0.74, 0.76, 0.92], "900 K": [0.98, 0.98, 1.0, 1.2]}, "seebeck_mass_in_electron_masses": {"300 K": [1.5, 1.6, 2.3, 2.9], "600 K": [2.4, 2.4, 2.5, 2.6], "900 K": [2.5, 2.5, 2.5, 2.4]}, "highest_power_factor_over_relaxation_time_1e10_W_per_m_K2_s": {"300 K": 30, "600 K": 58, "900 K": 69}, "doping_at_that_power_factor_per_cm3": {"300 K": 4e+20, "600 K": 6e+20, "900 K": 8e+20}, "seebeck_coefficient_at_that_power_factor_microvolt_per_K": {"300 K": -124, "600 K": -167, "900 K": -184}, "gap_of_these_bands_eV": 1.92}, "ground_state": {"method": "r²SCAN", "program": "dft", "energy_above_hull_meV_per_atom": 15, "magnetic_order": "none"}, "notes_on_the_results": {"notes": ["The bands are r²SCAN's, corrected by a fit to HSE06's own levels at 54 k-points. Near the edges the fit misses a point that is left out of it by about 2 meV, on average.", "The bands have a gap of 1.92 eV, against a gap of 1.50 eV in r²SCAN with spin–orbit coupling.", "Within 0.3 eV of their bottom, the conduction bands have minima at Γ (one valley), at a point near k = (0.64, 0, 0) (4 valleys, 0.06 eV higher) and at a point near k = (0.33, 0.32, 0.65) (8 valleys, 0.09 eV higher). Here k is in the reciprocal axes of the conventional cell. Valleys with a barrier of under 15 meV between them count as one.", "The remaining notes are on the crystal's structure and ground state.", "The crystal lies 15 meV per atom above another structure of this formula, one from Alexandria in space group C2/c."]}, "run_times": {"this_property": ["r²SCAN+SOC single point with band energies, 5 runs (8 atoms, 75 k-points): from 5 s (bands at 19 k-points) to 82 s (bands at 56 k-points) on 16 vCPUs, summing to 2.2 min.", "r²SCAN+SOC single point with band energies (8 atoms, 75 k-points, bands at 6 k-points): 14 s on 4 vCPUs (Intel Xeon).", "Gaussian-process model of a hybrid's correction to the bands, 3 runs: 1 to 2 s each on 4 vCPUs (AMD EPYC), summing to 4 s.", "HSE06+SOC single point with band energies, 2 runs (8 atoms, 3×3×3 k-mesh, light settings): 2.2 min (bands at 28 k-points) and 2.4 min (bands at 20 k-points) on 16 vCPUs (Intel Xeon).", "BoltzTraP2, band interpolation and Boltzmann transport (8 atoms, 12 bands, 182 irreducible k-points): 6 s on 4 vCPUs (AMD EPYC).", "BoltzTraP2, band interpolation and search for valleys (8 atoms, 12 bands, 182 irreducible k-points): 3 s on 4 vCPUs (Intel Xeon).", "Together these used 1.9 vCPU-hours."]}}